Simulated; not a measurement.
{"formula": "CsAgCo2Cl8", "space_group": "P1", "property": "effective masses", "method": {"name": "r²SCAN+U+rVV10 without spin–orbit coupling or phonons, as the bare bands' conductivity masses, averaged over each edge's carriers at 300 K", "program": "The DFT code and BoltzTraP2 26.3.1"}, "notes": ["A carrier's mass is the harmonic mean over directions.", "The distance to the next band is the least at one k-point, among the states within 0.1 eV of the edge.", "The moments are held in their order, which a real crystal may have lost at 300 K. Another order, even of nearly the same energy, can halve or double a heavy mass.", "Values are capped at 50 mₑ. A heavier mass is only rough, and the interpolation's noise can make it far too light.", "These masses can depend strongly on the U, and with the same U two codes differed by a quarter in one of our tests. Real carriers in such a crystal may hop as small polarons, which are left out.", "The remaining notes are on the crystal's structure and ground state.", "In our tests on five chlorides and bromides, the gap in r²SCAN with a U was up to 1.5 eV too narrow.", "r²SCAN+U+rVV10 can choose the wrong magnetic order, or give one to a crystal that really has none.", "With a U, an order of the d orbitals can distort a crystal far more than it really does."], "caution": "Some of these results are doubtful; see the notes after them.", "structure": {"cell": {"a": 6.291, "b": 6.339, "c": 9.688, "alpha": 90.51, "beta": 108.09, "gamma": 119.51}, "sites": [["Cs", "1a", 0, 0, 0], ["Ag", "1a", 0.9958, 0.5045, 0.5008], ["Co", "1a", 0.4894, 0.2489, 0.7423], ["Co", "1a", 0.5025, 0.7586, 0.2581], ["Cl", "1a", 0.1061, 0.2181, 0.67], ["Cl", "1a", 0.2122, 0.448, 0.3233], ["Cl", "1a", 0.3403, 0.6706, 0.0164], ["Cl", "1a", 0.4416, 0.8917, 0.6777], ["Cl", "1a", 0.543, 0.1085, 0.3335], ["Cl", "1a", 0.6573, 0.327, 0.9842], ["Cl", "1a", 0.7496, 0.5597, 0.6629], ["Cl", "1a", 0.8894, 0.8028, 0.3342]], "relaxed_in": "r²SCAN+U+rVV10 (U = 2.3 eV on Co)", "starting_structure": "a calculated one from the Alexandria database"}, "values": {"electron_mass_mₑ": 18, "electron_masses_by_direction_mₑ": {"along a": 6.9, "normal to the ab plane": "over 50", "at 13° from the normal to the ac plane": "over 50"}, "electron_density_of_states_mass_mₑ": 11, "effective_density_of_conduction_states_at_300_K_per_cm3": 9e+20, "distance_to_the_next_conduction_band_of_its_spin_eV": 0.07, "hole_mass_mₑ": 10, "hole_masses_by_direction_mₑ": {"at 15° from b": 7.1, "at 8° from [11−1]": 9.3, "at 30° from [111]": 19}, "hole_density_of_states_mass_mₑ": 9.5, "effective_density_of_valence_states_at_300_K_per_cm3": 7.4e+20, "distance_to_the_next_valence_band_of_its_spin_eV": 0.0}, "ground_state": {"method": "r²SCAN+U+rVV10", "program": "dft", "energy_above_hull_meV_per_atom": 105, "magnetic_order": "antiferromagnetic"}, "notes_on_the_results": {"notes": ["Electrons: 6.91 mₑ along a, 77 normal to the ab plane and 170 at 13° from the normal to the ac plane, with a harmonic mean of 18.4. Their density-of-states mass, with all bands and valleys, is 10.9 mₑ. At the edge's own wavevector, the next band of its spin lies 0.14 eV higher. Among the states within 0.1 eV of the edge, that vertical distance falls to about 0.07 eV.", "The gap of these bands, 0.53 eV, is well under HSE06's, 1.69, but HSE06 can overstate the gaps of such compounds, so either may be the nearer.", "The real crystal may be a metal, without these band edges.", "The magnetic cell is twice as large as the crystal's primitive cell. That folds the bands, so the next band can be the same one, brought from another wavevector.", "The remaining notes are on the crystal's structure and ground state.", "The crystal's relaxation began in space group R-3 with 12 atoms in the primitive cell, and didn't keep that symmetry."], "on_the_method": {"known_error": "We have no test on magnets or on bands as narrow as its electrons' and holes', whose masses depend strongly on the functional and the U, and whose real carriers often hop as small polarons."}}, "run_times": {"this_property": ["r²SCAN+U+rVV10 single point with band energies, 5 runs (24 atoms, 72 k-points, spin-polarised): from 55 s (bands at 2 k-points) to 10 min (bands at 320 k-points) on 16 vCPUs (Intel Xeon), summing to 27 min.", "BoltzTraP2, band interpolation and Boltzmann transport (24 atoms, 12 bands, 300 irreducible k-points): 4 s on 4 vCPUs (Intel Xeon).", "Together these used 7.2 vCPU-hours."]}}